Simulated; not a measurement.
{"formula": "CeRu2Al10", "space_group": "Cmcm", "property": "a calculation that gave no result", "of": {"calculation": "magnetocrystalline anisotropy", "settings": {"functional": "r2SCAN", "self-consistent": false}}, "method": {"name": "magnetocrystalline anisotropy, for the crystal as relaxed in r²SCAN", "program": "dft"}, "notes": ["The remaining notes are on the crystal's structure and ground state.", "r²SCAN leaves the 4f electron of trivalent Ce at the Fermi level, which can make an insulator a metal. A partly filled 4f shell has several states in r²SCAN, and a calculation can end in one that is up to 0.1 eV per atom above the lowest.", "r²SCAN can give a metal moments that are too large, or that the real one lacks, and can choose the wrong order."], "structure": {"cell": {"a": 9.054, "b": 10.264, "c": 9.118}, "sites": [["Ce", "4c", 0, 0.1228, 0.25], ["Ru", "8d", 0.25, 0.25, 0], ["Al", "8e", 0.2276, 0, 0], ["Al", "8f", 0, 0.1611, 0.601], ["Al", "8f", 0, 0.3776, 0.0517], ["Al", "8g", 0.1488, 0.6299, 0.25], ["Al", "8g", 0.2276, 0.3647, 0.25]], "relaxed_in": "r²SCAN", "starting_structure": "a measured one from the Crystallography Open Database"}, "ground_state": {"method": "r²SCAN", "program": "dft", "energy_above_hull_meV_per_atom": 0, "magnetic_order": "antiferromagnetic"}, "notes_on_the_results": {"notes": ["The anisotropy is not settled, since the spins' response to spin–orbit coupling could not be solved."]}, "run_times": {"this_calculation": ["r²SCAN single point with force-theorem magnetic anisotropy, stopped by an error (52 atoms, 48 k-points, spin-polarised): 28 min on 16 vCPUs (AMD EPYC)."]}}